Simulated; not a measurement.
{"formula": "C7H8BiBr3Te", "space_group": "P2_1/c", "property": "refractive index and optical absorption", "method": {"name": "r²SCAN with spin–orbit coupling, by independent particles, with the shift that would give HSE06's gap without the coupling, and without excitons, local fields or phonons", "program": "dft", "known_error": "In our tests it missed 15 measured gaps of compounds of Tl, Pb or Bi by 0.4 eV on average, mostly too low, and eight refractive indices were 4% too high."}, "notes": ["Each transition is smeared by 0.1 eV, which limits how well an onset is placed.", "Local fields would lower the index and the absorption most for light polarised perpendicular to its chains.", "The remaining notes are on the crystal's structure and ground state.", "Without spin–orbit coupling, the gap in r²SCAN+rVV10 of a compound of Pb, Bi or Po can be far wider than the real one, as it is in PbTe and Bi₂Te₃.", "With spin–orbit coupling a gap in r²SCAN+rVV10 is usually too narrow, so it needn't be nearer the real one than the gap without."], "caution": "The crystal's structure or ground state is in some doubt; see the notes after the results.", "values": {"refractive_index_at_long_wavelengths": 2.14, "electronic_permittivity": 4.59, "refractive_index_at_589_nm": 2.35, "refractive_index_at_589_nm_by_polarisation": {"at 48° from c": 2.24, "along b": 2.29, "at 38° from a": 2.52}, "birefringence_at_long_wavelengths": 0.104, "birefringence_at_589_nm": 0.28, "abbe_number": null, "onset_of_direct_absorption_at_1_per_μm_eV": 2.71, "onset_above_band_gap_eV": 0.04, "onset_of_direct_absorption_at_10_per_μm_eV": 2.76, "direct_absorption_at_589_nm_per_μm": 0, "efficiency_of_an_ideal_solar_cell_0.5_μm_thick_by_direct_absorption_percent": 8.4}, "structure": {"cell": {"a": 8.417, "b": 6.745, "c": 22.68, "beta": 100.33}, "sites": [["Bi", "4e", 0.0197, 0.2437, 0.4475], ["C", "4e", 0.1391, 0.621, 0.3335], ["C", "4e", 0.256, 0.2135, 0.2812], ["C", "4e", 0.2916, 0.0619, 0.2441], ["C", "4e", 0.3389, 0.2223, 0.3401], ["C", "4e", 0.4074, 0.58, 0.7656], ["C", "4e", 0.4558, 0.0814, 0.362], ["C", "4e", 0.4893, 0.5702, 0.8245], ["H", "4e", 0.0372, 0.5275, 0.3148], ["H", "4e", 0.2069, 0.668, 0.2994], ["H", "4e", 0.1657, 0.1775, 0.7635], ["H", "4e", 0.1005, 0.7517, 0.8567], ["H", "4e", 0.2295, 0.0555, 0.198], ["H", "4e", 0.4186, 0.1785, 0.6586], ["H", "4e", 0.4331, 0.698, 0.7363], ["H", "4e", 0.4779, 0.589, 0.0923], ["Te", "4e", 0.2981, 0.0461, 0.8987], ["Br", "4e", 0.1018, 0.6087, 0.1627], ["Br", "4e", 0.1788, 0.0887, 0.069], ["Br", "4e", 0.2378, 0.5829, 0.9815]], "relaxed_in": "r²SCAN+rVV10", "starting_structure": "a measured one from the Crystallography Open Database"}, "ground_state": {"method": "r²SCAN+rVV10", "program": "dft", "energy_above_hull_meV_per_atom": 131, "magnetic_order": "none"}, "notes_on_the_results": {"notes": ["Every transition is moved up by 0.44 eV, which without the coupling would make the least direct gap 3.24 eV, as in HSE06. The coupling narrows r²SCAN's least direct gap by 0.53 eV, to 2.28 eV, which the shift makes 2.71 eV. It narrows r²SCAN's band gap by 0.55 eV, and the same change turns the 3.23 eV in HSE06 into 2.68 eV.", "All polarisations reach 1 per μm together, at 2.71 eV.", "Up to 10 eV, the mean ε₂, smoothed by 0.1 eV, has peaks of 4.6 at 3.0 eV, 4.0 at 4.3 eV and 5.9 at 5.8 eV.", "The mean index rises by 0.3320 from 656 to 486 nm, for an Abbe number of 4.1, which doesn't count, since the crystal absorbs at or near those wavelengths.", "Sunlight (AM1.5G) offers 4.2 mA/cm² above the band gap of 2.68 eV, of which a film 500 nm thick on a mirror, with no reflection at its front, absorbs 3.9. With only the radiative loss of a perfect absorber with that gap, a film's efficiency would be 8.4%.", "Without the coupling, by the same functional and shift, absorption would reach 1 per μm at 3.34 eV, which is 0.11 eV above its band gap of 3.23 eV; the spread between polarisations would be 0.46 eV; the index at 589 nm would be 2.23; the Abbe number would be 10.1; a film's efficiency would be 2.1%.", "The remaining notes are on the crystal's structure and ground state.", "The ground state's band edges weren't searched for again with spin–orbit coupling, so its gap with that may be too wide."]}, "run_times": {"this_property": ["r²SCAN single point, 2 runs (80 atoms): 15 s (12 k-points) and 21 s (36 k-points) on 16 vCPUs (AMD EPYC).", "r²SCAN single point with band energies, 6 runs (80 atoms, 12 k-points): from 22 s (bands at 10 k-points) to 48 s (bands at 56 k-points) on 16 vCPUs (AMD EPYC), summing to 3.1 min.", "HSE06 single point with band energies (80 atoms, 6 k-points, bands at 8 k-points): 64 s on 32 vCPUs (AMD EPYC).", "r²SCAN+SOC single point with band energies (80 atoms, 12 k-points, with a search for the band edges over many further k-points): 63 s on 16 vCPUs (AMD EPYC).", "r²SCAN+SOC single point with independent-particle optics (80 atoms, 12 k-points, 96-point k-mesh for the optics, 868 bands): 21 min on 16 vCPUs (AMD EPYC).", "r²SCAN single point with independent-particle optics, 2 runs (80 atoms, 434 bands): 95 s (18 k-points, k·p interpolation between the k-points) and 2.2 min (12 k-points, 96-point k-mesh for the optics) on 16 vCPUs (AMD EPYC).", "Together these used 8.5 vCPU-hours."]}}